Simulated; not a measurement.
{"formula": "Sc4BiSb2", "space_group": "I-42d", "property": "magnetic ordering temperature, exchange couplings and magnons", "method": {"name": "r²SCAN linear response, with a classical Monte Carlo", "program": "The DFT code and UppASD 6.0.2"}, "notes": ["The spins are turned slightly, with all the electrons free to relax, and the energy is mapped on E = −Σ J e·e over pairs of unit vectors, so a positive J favours parallel spins.", "The Curie–Weiss temperature is much rougher than an ordering temperature, and can have the wrong sign where couplings compete.", "A coupling's neighbours are the number of such pairs that an atom of its first site has, on average.", "The values leave out spin–orbit coupling.", "The remaining notes are on the crystal's structure and ground state.", "r²SCAN can give a metal moments that are too large, or that the real one lacks, and can choose the wrong order."], "caution": "Some of these results are doubtful; see the notes after them.", "values": {"curie_temperature_K": 478, "mean_field_temperature_K": 699, "curie_weiss_temperature_K": 699, "model_keeps_the_order": true, "magnon_bandwidth_meV": 808, "mean_spins_with_what_they_induce_μB": {"Sc": 0.74}, "chief_couplings": [{"pair": "Sc–Sc", "distance_Å": 3.26, "neighbours": 1, "J_meV": 49.6}, {"pair": "Sc–Sc", "distance_Å": 3.29, "neighbours": 1, "J_meV": 42.4}, {"pair": "Sc–Sc", "distance_Å": 3.41, "neighbours": 1, "J_meV": 29.9}, {"pair": "Sc–Sc", "distance_Å": 3.8, "neighbours": 2, "J_meV": 11.0}, {"pair": "Sc–Sc", "distance_Å": 4.19, "neighbours": 2, "J_meV": 6.9}, {"pair": "Sc–Sc", "distance_Å": 4.29, "neighbours": 2, "J_meV": 6.3}]}, "structure": {"cell": {"a": 8.782, "c": 8.779}, "sites": [["Sc", "16e", 0.0799, 0.1694, 0.3014], ["Bi", "4a", 0, 0, 0], ["Sb", "8d", 0.373, 0.25, 0.125]], "relaxed_in": "r²SCAN", "starting_structure": "a calculated one from the Alexandria database"}, "ground_state": {"method": "r²SCAN", "program": "dft", "energy_above_hull_meV_per_atom": 32, "magnetic_order": "ferromagnetic"}, "notes_on_the_results": {"notes": ["In this calculation it is a metal. The moment on Sb (0.12 μB) counts as induced, and not as a spin. Induced moments are by Hirshfeld's partitioning.", "All of one atom's couplings add up to: Sc +181 meV. The model fades them out between 12 and 24 Å, and each sum is of the faded ones, though the chief couplings are given whole.", "In the model this order is stable against every small turn, so no spiral, canting or other order lies lower.", "Moments this small change their size as they turn, which the model leaves out, so the temperatures may be wrong by a factor of two or more.", "The magnons are from linear spin-wave theory without anisotropy, and the stiffness D of ħω = Dq² is 637 meV Å². That is an exchange stiffness A of 4.5 pJ/m. But the long waves depend too much on distant couplings for that to be given as a value. The higher magnons would be broadened by the electrons' spin flips. The model holds these small moments at a fixed size, so its magnons may be far off.", "The response is on a k-mesh of 256 points, with a smearing of 0.1 eV.", "A metal's distant couplings converge slowly. In our test on 142 metals of up to 16 atoms, by the force theorem, a k-mesh 1.5 times as fine, with the couplings faded out by 36 Å, changed the mean-field temperature by a median 1%. It changed those stiffnesses and magnon speeds that we would give as values by a median 3%, and one in ten by over 14%, and it reversed the order's stability against small turns in 9 of the metals."]}, "run_times": {"this_property": ["r²SCAN single point (14 atoms, 45 k-points, spin-polarised, light settings): 16 s on 4 vCPUs (AMD EPYC).", "r²SCAN single point with exchange couplings (14 atoms, 256 k-points, spin-polarised): 15 min on 16 vCPUs (Intel Xeon).", "UppASD, classical Heisenberg Monte Carlo temperature scan with the model's ground state and spin waves (8 spins and 5,480 couplings per cell, supercells of some thousands of spins): 3.6 min on 4 vCPUs (AMD EPYC).", "Together these used 4.2 vCPU-hours."]}}